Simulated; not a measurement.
{"formula": "TiV2Pt", "space_group": "Ama2", "property": "relaxed structure and formation energy", "method": {"name": "r²SCAN", "program": "dft", "known_error": "On magnetic metals in our tests, it missed measured formation enthalpies by 0.08 eV per atom and volumes by 2% on average. Its competing phases and elements may have used one too. Put on one zero, their energies agreed within 0.13 meV per atom in nine of ten, but about one magnetic run in fifty ended in another state."}, "notes": ["A learned potential took the relaxation's first steps, and DFT finished it. No distortion of lower symmetry was looked for, except any that an order of spins or orbitals brings, so the crystal may be unstable against one.", "The values with spin–orbit coupling rest on a further run, with no atom moved and the spins started along c. All the others leave it out.", "The hull is built from a list of measured and predicted phases of these elements, in the same method. Most of those were relaxed by a learned potential and then loosely by DFT, which in a few left the potential's cell as it was.", "In our tests the cohesive energies of 22 transition metals missed by 0.4 eV per atom on average, and a compound carries its elements' errors in proportion.", "The states at the Fermi level are averaged over about 0.1 eV.", "A label such as V1 counts that element's sites, in the structure's order.", "The formation energy is relative to ω-Ti (lower in r²SCAN than its usual form), bcc V and fcc Pt.", "Our list of phases has no other structure of this formula, so none was compared."], "caution": "Some of these results are doubtful; see the notes after them.", "structure": {"cell": {"a": 4.842, "b": 6.9, "c": 6.892}, "sites": [["Ti", "4b", 0.25, 0.127, 0], ["V", "4a", 0, 0, 0.3777], ["V", "4b", 0.25, 0.3764, 0.2485], ["Pt", "4b", 0.25, 0.2508, 0.6252]], "relaxed_in": "r²SCAN", "before_relaxation": {"source": "a calculated one from the Open Quantum Materials Database", "space_group": "Ama2", "cell": {"a": 4.851, "b": 6.871, "c": 6.866}, "sites": [["Ti", "4b", 0.25, 0.1263, 0], ["V", "4a", 0, 0, 0.376], ["V", "4b", 0.25, 0.3749, 0.2484], ["Pt", "4b", 0.25, 0.249, 0.6247]]}}, "values": {"formation_energy_eV_per_atom": -0.571, "energy_above_hull_meV_per_atom": 7, "cohesive_energy_eV_per_atom": 5.5, "band_gap_eV": 0.0, "states_at_fermi_level_per_eV_per_atom": 0.61, "unenhanced_sommerfeld_coefficient_mJ_per_K2_per_mol_of_atoms": 1.44, "density_g_per_cm3": 9.95, "volume_Å3_per_atom": 14.39, "magnetic_order": "antiferromagnetic", "kind_of_order_is_decided_in_this_method": false, "net_moment_μB_per_formula_unit": 0.0, "formation_energy_with_spin_orbit_eV_per_atom": -0.581, "band_gap_with_spin_orbit_eV": 0.0, "states_at_fermi_level_with_spin_orbit_per_eV_per_atom": 0.62, "dimensions_of_bonding": 3, "is_polar": true, "nearest_neighbours_Å": {"V–V": 2.42, "Ti–V": 2.43, "Ti–Pt": 2.7}, "neighbours": {"Ti": "8 V (2 at 2.43 to 2.45 and 6 at 2.97 to 3.00 Å), 4 Pt (2 at 2.70, 1 at 2.72 and 1 at 2.74 Å) and 2 Ti at 2.99 Å", "V1": "6 V (2 at 2.42, 2 at 2.95 and 2 at 3.00 Å, the nearest two 180° apart), 4 Pt (2 at 2.71 and 2 at 2.73 Å) and 4 Ti (2 at 2.97 and 2 at 3.00 Å)", "V2": "4 Ti (1 at 2.43, 1 at 2.45 and 2 at 2.98 Å), 4 Pt (2 at 2.71, 1 at 2.72 and 1 at 2.74 Å) and 6 V (2 at 2.95, 2 at 2.96 and 2 at 3.00 Å)", "Pt": "4 Ti (2 at 2.70, 1 at 2.72 and 1 at 2.74 Å) and 8 V at 2.71 to 2.74 Å [icosahedron]"}, "lowest_mixture_of_other_formulas": [{"formula": "V13Pt3", "space_group": "Fm-3", "share_of_atoms": 0.5, "formation_energy_eV_per_atom": -0.419, "structure_is_from": "our own calculations"}, {"formula": "Ti5Pt3", "space_group": "P-4m2", "share_of_atoms": 0.25, "formation_energy_eV_per_atom": -0.866, "structure_is_by_analogy": true}, {"formula": "Ti3V3Pt2", "space_group": "R32", "share_of_atoms": 0.25, "formation_energy_eV_per_atom": -0.61, "structure_is_from": "OQMD"}], "energy_above_that_mixture_meV_per_atom": 7}, "notes_on_the_results": {"notes": ["The relaxed crystal is itself among the listed phases, one from OQMD.", "The magnetic order is undecided, since the lowest states are too close to rank with confidence. DFT often gives a metal weak moments that the real one lacks, so this one's may not be real."]}, "run_times": {"relaxation_and_ground_state": ["The learned potential PET-OMat, first guess at the structure, which DFT may not use (8 atoms): 14 s on 4 vCPUs (AMD EPYC).", "r²SCAN single point, 6 runs (8 atoms): from 16 s (384 k-points, light settings) to 39 s (384 k-points, spin-polarised, light settings) on 4 vCPUs (AMD EPYC), summing to 3.0 min.", "r²SCAN single point, 7 runs (spin-polarised): from 22 s (8 atoms, 384 k-points, light settings) to 57 s (16 atoms, 192 k-points, light settings) on 16 vCPUs (AMD EPYC), summing to 4.1 min.", "r²SCAN relaxation, 5 runs (spin-polarised): from 25 s (8 atoms, 320 k-points, 5 steps) to 41 s (16 atoms, 160 k-points, 5 steps) on 16 vCPUs (AMD EPYC), summing to 2.5 min.", "r²SCAN single point with band energies (16 atoms, 350 k-points, bands at 190 k-points, spin-polarised): 75 s on 16 vCPUs (AMD EPYC).", "r²SCAN single point with density of states (16 atoms, 108 k-points, 864-point k-mesh for the density of states, spin-polarised): 44 s on 16 vCPUs (AMD EPYC).", "r²SCAN+SOC single point with density of states (16 atoms, 108 k-points, 864-point k-mesh for the density of states): 9.3 min on 16 vCPUs (AMD EPYC).", "Together these used 5.0 vCPU-hours."]}}